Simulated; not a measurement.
{"subject": "CdTe with N on 3.12% of the Te sites (4.5×10²⁰ cm⁻³)", "series": ["Dopants on 3.12% of the Te sites of CdTe (4.5×10²⁰ cm⁻³)", "N on Te in CdTe"], "host": {"name": "CdTe", "space_group": "F-43m", "conventional_vectors_ang": {"a": [6.517, 0.0, 0.0], "b": [0.0, 6.517, 0.0], "c": [0.0, 0.0, 6.517]}, "about": "Its lattice was relaxed beforehand in our DFT code, with r²SCAN+rVV10.", "conduction_edge_at": "Γ", "valence_edge_at": "Γ"}, "cell": {"about": "One neutral dopant in a periodic cell with the undoped lattice, so the dopants form an ordered array, all of them substitutional, with no pairs, clusters or compensating defects. It doesn't show whether so much can be dissolved, or how much of it would be active in a real sample. In particular, one neutral dopant can't form a negative DX centre by taking another's electron.", "formula": "Cd32Te31N", "nearest_dopants_apart_ang": 13.0, "vectors_ang": [[13.034, 0.0, 0.0], [0.0, 13.034, 0.0], [0.0, 0.0, 13.034]]}, "structure": {"method": "r²SCAN in VASP 6.6.1 (our patched build), on a k-mesh of 3×3×3, through Γ, with our own optimiser. PBEsol first relaxed 6 starts with no symmetry in a cell of 64 atoms: the dopant on its site, with its neighbours moved out or in, with a bond broken in either of two ways, and shaken. r²SCAN then relaxed the lowest few there, each with the symmetry that it nearly had, and the best once more with no symmetry and a bond stretched. A form with less symmetry is taken only if it's lower by about 0.03 eV. In r²SCAN, a dopant whose valence differs from the replaced atom's began with a moment, and unless one is given lost it, or was lower without it. A hybrid's own relaxation, which wasn't run, might trap a carrier that this leaves free.", "site": "Te site, beside 4 Cd", "point_group": "-43m", "keeps_the_site's_symmetry": true, "dopant's_move_ang": 0.0, "bonds_ang": ["Cd 2.186", "Cd 2.186", "Cd 2.186", "Cd 2.186"], "the_replaced_atom's_bonds_ang": ["Cd 2.822", "Cd 2.822", "Cd 2.822", "Cd 2.822"], "atoms_near_the_dopant_ang": ["N 0.000 0.000 0.000", "Cd -1.262 -1.262 -1.262", "Cd -1.262 1.262 1.262", "Cd 1.262 -1.262 1.262", "Cd 1.262 1.262 -1.262"]}, "lattice_strain": {"method": "r²SCAN in VASP 6.6.1 (our patched build): the doped cell's stress, less the undoped cell's and corrected for the plane waves' cutoff and the forces left on its atoms, over the host's stiffness. This is the strain that would free the cell, to first order, averaged over the dopant's orientations. It includes the free carriers' own effect. The bands below are at the undoped lattice, and the gap's further change is the undoped host's under this strain, in r²SCAN.", "known_error": "Against measured lattices, for 17 dopants in Si, Ge, diamond, GaAs, GaSb and two oxides, the median error in the strain over the dopants' density was 0.25 Å³, or 9%, with every sign right, which passed our check. In those oxides, Nb's in SrTiO₃ was 1% too large, and Sn's in In₂O₃ 37% too small. It has no layered host.", "mean_linear_strain_percent": -0.788, "linear_strain_over_the_dopants'_density_ang3": -17.46, "gap's_further_change_eV": 0.077}, "bands": {"method": "Each method is a self-consistent run in VASP 6.6.1 (our patched build) on the structure above, with a Gaussian smearing of 0.08 eV and no spin–orbit coupling. Our own script unfolds its orbitals by projecting them on the host's Bloch states. A doped cell's band edge is where most of the weight of the host's edge state has gone, so the dopant's own states may lie in the gap beyond it. Where the dopant splits degenerate states, an edge or valley is the mean of those that fold onto one k-point of the cell. Changes are from the same cell with no dopant, and an edge's own shift is against the mean potential at the cores of the host's atoms beyond the dopant's neighbours. A share on an atom is that of the weight within all the atoms' spheres. Carriers count as free where over half of their orbital (or 35%, if that gives a whole number of them) lies on the host's few states nearest the edge, or nearly all on its nearest dozen, and the edge itself holds some. Two filled orbitals that share one such state evenly count as one. The plane waves reach 430 eV, with the PAW files Cd_GW, N_GW and Te_GW. The undoped host's Fermi surface for that many carriers comes from fine k-meshes of its primitive cell, in the same method, at 0 K, and gives the rigid bands' values. The unfolded band's shift and slope at 4 pairs of k-points then give the values with the dopant, and those with the same carriers in a uniform background in its place. Those points lie away from the array's Bragg planes, on HSE06's surface for the nearest of 0.5, 1, 2 or 3 carriers in the cell. An ordered array also slows an orbital just by mixing in the host's states that it folds nearby, as a random alloy wouldn't. So the slope is divided by that which the same mixture of up to 14 of the nearest would have in the rigid bands. The Fermi level and the edges keep the array's repulsion between those states, except among nearly level ones, whose mean is taken. The optical mass is ne²/ε₀ωp², with ωp unscreened, so a measured plasma edge lies lower by about √ε∞. It has no enhancement by phonons. None of these functionals has the carriers' dynamical screening, which narrows a real doped crystal's gap, and only the hybrid has part of their exchange. The absorption edge is the lowest vertical transition that the carriers don't block, whether or not it's allowed, with no excitons or band tails. The band that holds no carriers is taken to shift as its edge does. The array folds host states near the valence edge onto each other, and the dopant's self-consistent potential mixes them. The scattering potential is the root-mean-square matrix element between those that first become nearly level, about 0.18 eV from the edge and 0.48 Å⁻¹ apart, times the cell's volume. Where a second band is nearly level at the same wavevector, the mean includes the element with it too, which may be zero by symmetry. In the Born approximation the rate of scattering between them goes as its square. It isn't a mobility, and says nothing of scattering between other states. It's left out where the dopant mixes them strongly with further levels.", "known_error": "The masses missed our check against measured plasma energies: for 10 pairs of host and dopant, HSE06's median error was 32%, and the meta-GGAs' 19 to 34%. In HSE06, Mo in In₂O₃ got no mass, and counts as a miss. P in Ge was within 1%, Sn in In₂O₃ about 10% too light, C in GaAs 45% too heavy, and Nb in SrTiO₃ 65% too light. Two labs' masses for Al in ZnO themselves differ by a factor of 1.8. The rise of the absorption edge, or of the Fermi level over the valence edge, missed our check: for 10 donors in oxides and GaN, HSE06's was always above the measured one, by a median of 0.24 eV, or 82%, and the meta-GGAs' by 0.23 to 0.29 eV. It had the right order in 39 of the 41 pairs of one lab's samples that differ by over 0.05 eV. The gap's narrowing by carriers missed our check: for Si in β-Ga₂O₃ and Zn in GaAs, HSE06 gave only about 12% of that inferred from measurements, and the meta-GGAs about 5%. In our tests on F in ZnO and Al in Si, a cutoff of 620 eV with finer grids moved the meta-GGAs' change of gap, Fermi level and mass by at most 1%. For Al in 54 atoms of Si, a finer k-mesh moved HSE06's by 3%, 1% and under 1%. The array's shape matters. For 147 dopants in two shapes of cell, scaled to one concentration, r²SCAN's change of gap differed by a median of 0.012 eV (28% of it), and for one in ten by over 0.04 eV, or more than its own size. Between two shapes of cell, for 120 donors and acceptors in r²SCAN, the dopant's effect on the Fermi level differed by a median of 0.006 eV (2% of its depth), and for one in ten by over 0.04 eV (9%). Its effect on the mass differed by under 4% of the mass for nine in ten. ", "r²SCAN, a meta-GGA": {"k_mesh": "6×6×6, shifted off Γ", "spin": "It was run without spin.", "outcome": "Each dopant gives 1 free hole to the host's valence band, or 4.5×10²⁰ cm⁻³.", "undoped_gap_eV": 1.211, "gap_change_eV": -0.219, "conduction_edge": {"shift_eV": -0.217, "weight_kept_percent": 86, "on_the_dopant_percent": 2.9, "split_between": [{"shift_eV": -0.217, "weight_percent": 86}, {"shift_eV": 0.8, "weight_percent": 9}]}, "valence_edge": {"shift_eV": 0.002, "weight_kept_percent": 95, "on_the_dopant_percent": 2.1}, "free_holes": {"with_the_dopant": {"fermi_level_below_the_valence_edge_eV": 0.111, "fermi_level_below_the_conduction_edge_eV": 1.102, "optical_mass_in_electron_masses": 0.645, "unscreened_plasma_energy_eV": 0.983}, "undoped_in_a_uniform_background": {"gap_change_eV": 0.014, "fermi_level_below_the_valence_edge_eV": 0.126, "absorption_edge's_rise_eV": 0.247, "optical_mass_in_electron_masses": 0.607, "unscreened_plasma_energy_eV": 1.01}, "undoped_with_rigid_bands": {"fermi_level_below_the_valence_edge_eV": 0.126, "absorption_edge's_rise_eV": 0.234, "optical_mass_in_electron_masses": 0.604, "unscreened_plasma_energy_eV": 1.02, "states_at_the_fermi_level_per_eV_cm3": 5.4e+21}, "rigid_bands'_change_with_spin_orbit_coupling": {"fermi_level's_depth_eV": 0.107, "optical_mass_percent": 9}}, "band_at_the_fermi_surface": {"slope_over_the_undoped_band's": 0.94, "at_each_pair_of_k_points": [0.92, 0.94, 0.94, 0.94], "with_only_the_seven_nearest_put_down_to_the_array": 0.93, "with_the_array's_own_slowing": 0.89, "weight_kept_percent": 92, "on_the_dopant_percent": 1.7, "mostly_in_its_shell": "p", "on_the_replaced_atom_when_undoped_percent": 2.6}, "scattering_potential_for_holes_eV_ang3": 56.0}, "TASK, a meta-GGA made for band gaps": {"k_mesh": "6×6×6, shifted off Γ", "spin": "It was run without spin.", "outcome": "Each dopant gives 1 free hole to the host's valence band, or 4.5×10²⁰ cm⁻³.", "undoped_gap_eV": 1.994, "gap_change_eV": -0.26, "conduction_edge": {"shift_eV": -0.253, "weight_kept_percent": 83, "on_the_dopant_percent": 3.2, "split_between": [{"shift_eV": -0.253, "weight_percent": 82}, {"shift_eV": 0.71, "weight_percent": 12}]}, "valence_edge": {"shift_eV": 0.007, "weight_kept_percent": 95, "on_the_dopant_percent": 2.4}, "free_holes": {"with_the_dopant": {"fermi_level_below_the_valence_edge_eV": 0.112, "fermi_level_below_the_conduction_edge_eV": 1.847, "optical_mass_in_electron_masses": 0.654, "unscreened_plasma_energy_eV": 0.976}, "undoped_in_a_uniform_background": {"gap_change_eV": 0.017, "fermi_level_below_the_valence_edge_eV": 0.127, "absorption_edge's_rise_eV": 0.242, "optical_mass_in_electron_masses": 0.614, "unscreened_plasma_energy_eV": 1.01}, "undoped_with_rigid_bands": {"fermi_level_below_the_valence_edge_eV": 0.127, "absorption_edge's_rise_eV": 0.226, "optical_mass_in_electron_masses": 0.61, "unscreened_plasma_energy_eV": 1.01, "states_at_the_fermi_level_per_eV_cm3": 5.4e+21}}, "band_at_the_fermi_surface": {"slope_over_the_undoped_band's": 0.93, "at_each_pair_of_k_points": [0.92, 0.94, 0.94, 0.94], "with_only_the_seven_nearest_put_down_to_the_array": 0.93, "with_the_array's_own_slowing": 0.9, "weight_kept_percent": 92, "on_the_dopant_percent": 2.0, "mostly_in_its_shell": "p", "on_the_replaced_atom_when_undoped_percent": 2.6}, "scattering_potential_for_holes_eV_ang3": 55.0}, "LAK, a meta-GGA made for gaps and bonding": {"k_mesh": "6×6×6, shifted off Γ", "spin": "It was run without spin.", "outcome": "Each dopant gives 1 free hole to the host's valence band, or 4.5×10²⁰ cm⁻³.", "undoped_gap_eV": 1.411, "gap_change_eV": -0.239, "conduction_edge": {"shift_eV": -0.232, "weight_kept_percent": 84, "on_the_dopant_percent": 2.9, "split_between": [{"shift_eV": -0.232, "weight_percent": 84}, {"shift_eV": 0.745, "weight_percent": 11}]}, "valence_edge": {"shift_eV": 0.007, "weight_kept_percent": 95, "on_the_dopant_percent": 2.3}, "free_holes": {"with_the_dopant": {"fermi_level_below_the_valence_edge_eV": 0.11, "fermi_level_below_the_conduction_edge_eV": 1.282, "optical_mass_in_electron_masses": 0.651, "unscreened_plasma_energy_eV": 0.978}, "undoped_in_a_uniform_background": {"gap_change_eV": 0.007, "fermi_level_below_the_valence_edge_eV": 0.125, "absorption_edge's_rise_eV": 0.238, "optical_mass_in_electron_masses": 0.612, "unscreened_plasma_energy_eV": 1.01}, "undoped_with_rigid_bands": {"fermi_level_below_the_valence_edge_eV": 0.126, "absorption_edge's_rise_eV": 0.231, "optical_mass_in_electron_masses": 0.61, "unscreened_plasma_energy_eV": 1.01, "states_at_the_fermi_level_per_eV_cm3": 5.5e+21}}, "band_at_the_fermi_surface": {"slope_over_the_undoped_band's": 0.94, "at_each_pair_of_k_points": [0.92, 0.94, 0.94, 0.94], "with_only_the_seven_nearest_put_down_to_the_array": 0.93, "with_the_array's_own_slowing": 0.89, "weight_kept_percent": 92, "on_the_dopant_percent": 1.9, "mostly_in_its_shell": "p", "on_the_replaced_atom_when_undoped_percent": 2.6}, "scattering_potential_for_holes_eV_ang3": 55.0}, "no_result": {"HSE06": "It wasn't run in this cell."}}, "run_times": ["PBEsol relaxation of a doped cell in VASP, 6 runs (64 atoms): 506 to 1,338 s each on 16 vCPUs (AMD EPYC, Intel Xeon).", "r²SCAN relaxation of a doped cell in VASP, 2 runs (64 atoms): 980 to 3,090 s each on 32 vCPUs (AMD EPYC).", "r²SCAN bands of the doped cell in VASP (64 atoms): 1,632 s on 32 vCPUs (AMD EPYC).", "r²SCAN stress of the doped cell in VASP (64 atoms): 3,523 s on 32 vCPUs (AMD EPYC).", "r²SCAN stress of the undoped cell in VASP (64 atoms): 1,894 s on 32 vCPUs (AMD EPYC).", "r²SCAN bands of the undoped cell in VASP (64 atoms): 1,060 s on 32 vCPUs (AMD EPYC).", "r²SCAN bands of the undoped cell with carriers in a uniform background in VASP (64 atoms): 1,235 s on 32 vCPUs (AMD EPYC).", "TASK bands of the doped cell in VASP (64 atoms): 2,160 s on 32 vCPUs (AMD EPYC).", "TASK bands of the undoped cell in VASP (64 atoms): 1,299 s on 32 vCPUs (AMD EPYC).", "TASK bands of the undoped cell with carriers in a uniform background in VASP (64 atoms): 1,516 s on 32 vCPUs (AMD EPYC).", "LAK bands of the doped cell in VASP (64 atoms): 1,332 s on 32 vCPUs (Intel Xeon).", "LAK bands of the undoped cell in VASP (64 atoms): 1,644 s on 32 vCPUs (Intel Xeon).", "LAK bands of the undoped cell with carriers in a uniform background in VASP (64 atoms): 1,630 s on 32 vCPUs (AMD EPYC)."]}